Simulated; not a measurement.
{"formula": "BiInS2", "space_group": "P3m1", "property": "effective masses", "method": {"name": "r²SCAN+rVV10 without spin–orbit coupling or phonons, as the bare bands' conductivity masses, averaged over each edge's carriers at 300 K", "program": "The DFT code and BoltzTraP2 26.3.1"}, "notes": ["A carrier's mass is the harmonic mean over directions.", "The distance to the next band is the least at one k-point, among the states within 0.1 eV of the edge.", "Spin–orbit coupling on its heavy atoms can change the masses markedly.", "Coordinates of k are in the reciprocal axes of the conventional cell.", "The remaining notes are on the crystal's structure and ground state.", "Without spin–orbit coupling, the gap in r²SCAN+rVV10 of a compound of Pb, Bi or Po can be far wider than the real one, as it is in PbTe and Bi₂Te₃.", "With spin–orbit coupling a gap in r²SCAN+rVV10 is usually too narrow, so it needn't be nearer the real one than the gap without."], "caution": "Some of these results are doubtful; see the notes after them.", "structure": {"cell": {"a": 3.97, "c": 8.609}, "sites": [["Bi", "1a", 0, 0, 0], ["In", "1b", "1/3", "2/3", 0.4176], ["S", "1b", "1/3", "2/3", 0.8291], ["S", "1c", "2/3", "1/3", 0.2169]], "relaxed_in": "r²SCAN+rVV10", "starting_structure": "a calculated one from the Alexandria database"}, "values": {"electron_mass_mₑ": 0.54, "electron_masses_by_direction_mₑ": {"in the ab plane": 0.43, "along c": 1.2}, "electron_density_of_states_mass_mₑ": 1.8, "effective_density_of_conduction_states_at_300_K_per_cm3": 6e+19, "conduction_bottom_at": "near k = (0.5, 0, 0.4)", "distance_to_the_next_conduction_band_eV": 1.23, "hole_mass_mₑ": 0.78, "hole_masses_by_direction_mₑ": {"in the ab plane": 1.0, "along c": 0.53}, "hole_density_of_states_mass_mₑ": 2.3, "effective_density_of_valence_states_at_300_K_per_cm3": 8.9e+19, "valence_top_at": "near k = (0.04, 0.04, 0)", "distance_to_the_next_valence_band_eV": 1.26}, "ground_state": {"method": "r²SCAN+rVV10", "program": "dft", "energy_above_hull_meV_per_atom": 215, "magnetic_order": "none"}, "notes_on_the_results": {"notes": ["The remaining notes are on the crystal's structure and ground state.", "Another structure of this formula, one from Alexandria in space group P2_1/m, lies 186 meV per atom below the crystal."], "on_the_method": {"known_error": "Spin–orbit coupling takes much of this crystal's gap, so these masses can be far off, which our tests don't cover."}}, "run_times": {"this_property": ["r²SCAN+rVV10 single point with band energies, 6 runs (4 atoms, 72 k-points): from 8 s (bands at 1 k-point) to 28 s (bands at 320 k-points) on 4 vCPUs (Intel Xeon), summing to 98 s.", "BoltzTraP2, band interpolation and Boltzmann transport (4 atoms, 2 bands, 545 irreducible k-points): 7 s on 4 vCPUs (Intel Xeon).", "Together these used 7.0 vCPU-minutes."]}}